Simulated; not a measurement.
{"step": "Ti(CH3)(Cp)* → Ti(CH3)* + (Cp)*", "abbreviations": {"Cp": "cyclopentadienyl, C5H5"}, "face": "Al₃Ti(110)", "about": "Part of a network of reactions for the thermal atomic layer deposition of Al3Ti on itself. The slab was cut from the crystal at rev-vdW-DF2's lattice (a = 3.833, c = 8.610 Å), and is 8.1 Å thick, with its lowest 57% of atoms held and Al outermost. In rev-vdW-DF2 it had the lowest surface energy of 23 endings of 9 low-index faces that aren't polar, each in its smallest cell, at chemical potentials midway between those of the film's equilibria with its two neighbouring solids. In rev-vdW-DF2's tests of this slab with Cl, CO and an adatom, a finer k-mesh than the energies' moved an energy of adsorption by up to 0.03 eV (1.9%), a wider cell (where the site was the same) by 0.007 eV (0.5%), and more held layers by 0.07 eV (4.5%), where the percentages are of those energies' mean size.", "method": "Plane-wave PAW DFT in our DFT code. rev-vdW-DF2 made the structures and vibrations, from starts that learned potentials proposed, and r²SCAN+rVV10, optB88-vdW and RPBE are single points on those structures. optB88-vdW is close kin to rev-vdW-DF2, so their agreement shows little, and RPBE has no dispersion, so it binds large fragments too weakly. A star marks what is adsorbed. Each fragment is alone in its cell on a clean face, where a film that grows is crowded and rough. Energies are electronic, with no zero-point energy unless they say so. The slab is Al66Ti18, with its lowest 48 atoms held, in a cell of 1.40 nm² by 25 Å, with a dipole correction. Its k-mesh is 2×2 shifted for structures and 3×3 shifted for energies, which are extrapolated from a Gaussian smearing of 0.2 eV. Each energy had a search for lower electronic states. rev-vdW-DF2's also tested for a magnet, and the other methods have spin only where it found one. Wavenumbers are with the slab held still, so by the reduced mass the stretch of a bond to one of its atoms is too low, by up to about half where that atom is much the lighter. Reactants and products are each at their lowest found, and apart, from runs that aren't among those timed here. Atoms count as bonded within 1.22 times the sum of their covalent radii plus 0.1 Å, and hollows of different stacking aren't told apart.", "search": "The learned potential PET-MAD began 64 scans, and refined the lowest, which it also tried at 24 other places. Another learned potential climbed from 32 copies of the lowest tops. DFT tried 2 of the lowest paths, and a lower one may exist. Moves between sites and conformers are taken to be faster than the step. One calculator jumped between all these structures, which is the likely cause of any warning on its trajectory's energy.", "known_errors": ["Against 15 barriers of small molecules on Ru, Rh, Ir and NiAl, derived from measurements (three are those of functionals that match molecular beams, one of them RPBE), the mean absolute error was 0.41 eV (46% of the mean size) in rev-vdW-DF2, 0.50 (55%) in r²SCAN+rVV10, 0.35 (39%) in optB88-vdW and 0.16 (18%) in RPBE. On average rev-vdW-DF2 put the 7 from the gas 0.56 eV (77%) too low, the 5 splittings on the surface 0.29 eV (31%) too low and the 3 recombinations 0.28 eV (22%) too high. In rev-vdW-DF2, 29 differences between them of over 0.2 eV (0.87 on average) were 58% off, and 86% had the right sign. So rev-vdW-DF2 missed our pass mark (0.2 eV and 25%, with differences under 50% off and 85% right in sign). RPBE met it. Trends between faces are barely tested. No measured case had a halogen, a precursor or a large ligand, or was on Mo or a silicide.", "In all 26 whole reactions that were checked against tabulated enthalpies (of metal halides, carbonyls and RuO₄), all four methods put the way from the gaseous precursor to the film too far uphill, by a mean 1.6 to 1.9 eV a molecule (47% to 57% of the mean size). Their spread doesn't show this error, and how it's shared among the steps is unknown.", "A random 162 steps were searched again on PET-MAD alone, about three times as hard and from another seed. In rev-vdW-DF2 its top was over 0.1 eV lower (about 14% of a typical barrier) in 24, and that much higher in 11. Only 10 of the lower ones were converged saddles that lead to the products, and those were at most 0.5 eV lower.", "As a test of the program alone, VASP made r²SCAN+rVV10 single points on the same structures for 1099 steps of smaller fragments without spin. Its barriers differed from our DFT code's by a mean 0.004 eV (0.6% of their mean size), and by at most 0.03."], "outcome": "The top is a saddle that was converged on DFT's forces, with a negative curvature along its mode. DFT relaxations from its two sides gave the structures before and after it. Those could stop at 0.05 eV/Å, so either may be a shelf and no true minimum. It's the highest point of a path of several stages, not all of which DFT followed.", "top_above_the_reactants_eV": {"rev-vdW-DF2": 1.83, "r²SCAN+rVV10": 1.98, "optB88-vdW": 1.77, "RPBE": 1.62, "range": "0.36 eV, 20% of their mean size (0.21 eV without RPBE)"}, "reaction_energy_eV": {"rev-vdW-DF2": 1.29, "r²SCAN+rVV10": 1.25, "optB88-vdW": 1.25, "RPBE": 1.19, "range": "0.10 eV, 8% of their mean size (0.04 eV without RPBE)", "signs": "agree"}, "rates": {"about": "By transition-state theory, at kT/h over the highest in free energy of the top and the two sides, with no tunnelling, diffusion or count of equivalent paths. Where two fragments meet, a constant is per site, and is to be multiplied by both coverages. The adsorbate's atoms vibrate harmonically on a rigid slab, with imaginary modes and those under 50 cm⁻¹ raised to that, which understates the entropy of what is loosely bound.", "°C": [200, 300, 400], "forward": {"rev-vdW-DF2_zero_point_change_to_the_top_eV": -0.1, "rev-vdW-DF2_prefactor_over_the_top_at_300_°C_per_s": "2.0e+14", "log10_rate_constant_per_s": {"rev-vdW-DF2": [-4.2, -0.9, 1.5], "r²SCAN+rVV10": [-5.8, -2.2, 0.3], "optB88-vdW": [-3.6, -0.4, 1.9], "RPBE": [-2.0, 1.0, 3.1], "range": [3.8, 3.2, 2.8], "range_without_RPBE": [2.2, 1.8, 1.6]}}, "backward": {"rev-vdW-DF2_zero_point_change_to_the_top_eV": -0.05, "rev-vdW-DF2_prefactor_over_the_top_at_300_°C_per_s": "4.6e+13", "log10_rate_constant_per_s": {"rev-vdW-DF2": [8.3, 9.3, 10.0], "r²SCAN+rVV10": [6.3, 7.7, 8.6], "optB88-vdW": [8.5, 9.5, 10.2], "RPBE": [9.5, 10.3, 10.9], "range": [3.2, 2.6, 2.3], "range_without_RPBE": [2.2, 1.8, 1.6]}}}, "in_rev-vdW-DF2": {"apart": {"Ti(CH3)(Cp)*": "Ti to 4 Al and 1 Ti; C to 1 Al", "Ti(CH3)*": "Ti to 4 Al and 1 Ti; C to 1 Al", "(Cp)*": "C to 1 Al (×2)"}, "along_the_path": {"before": {"eV_against_the_top_on_the_structures_mesh": -0.45, "parting_Ti1–C12_Å": 2.58, "bonded": "Ti to 4 Al and 1 Ti; C to 1 Al (×3)"}, "top": {"eV_against_the_top_on_the_structures_mesh": 0.0, "parting_Ti1–C12_Å": 4.16, "bonded": "Ti to 3 Al and 1 Ti; C to 1 Al (×2)"}, "after": {"eV_against_the_top_on_the_structures_mesh": -0.4, "parting_Ti1–C12_Å": 5.4, "bonded": "Ti to 5 Al; C to 1 Al (×3)"}}, "at_the_top": {"bonds_to_the_slab_Å": {"Ti1–Al(s)": [2.61, 2.62, 2.77], "Ti1–Ti(s)": [2.82], "C10–Al(s)": [2.4], "C14–Al(s)": [2.26]}, "own_bonds_Å": {"Ti1–C2": 2.08, "C6–C8": 1.39, "C8–C10": 1.43, "C10–C12": 1.42, "C6–C14": 1.44, "C12–C14": 1.43}, "bader_charge_e": -0.33, "bader_charges_e": {"Ti1": 0.93, "C2": -0.48, "C6": -0.08, "C8": -0.05, "C10": -0.28, "C12": -0.17, "C14": -0.38}, "work_function_eV": {"clean": 4.3, "with_it": 4.22}, "d_band_centre_of_the_bonded_atoms_when_clean_eV": 1.23, "largest_move_of_a_slab_atom_Å": 0.21, "wavenumbers_cm-1": "8 45 50 64 82 90 104 116 169 197 211 213 264 308 529 562 578 715 733 747 806 819 831 866 987 998 1044 1050 1053 1104 1239 1330 1338 1347 1359 1397 1437 2848 2917 3044 3089 3095 3114 3118 3137", "structure_Å": "Ti1 0.00 0.00 1.19; C2 -0.85 -0.10 3.09; H3 -1.87 -0.40 3.34; H4 -0.13 -0.78 3.60; H5 -0.67 0.93 3.45; C6 4.99 -3.34 2.60; H7 5.84 -4.02 2.68; C8 3.65 -3.70 2.67; H9 3.26 -4.71 2.79; C10 2.86 -2.52 2.52; H11 1.78 -2.46 2.70; C12 3.74 -1.42 2.36; H13 3.46 -0.37 2.33; C14 5.08 -1.93 2.37; H15 5.95 -1.30 2.55; Ti(s) 1.32 -0.04 -1.31; Al(s) -1.36 -0.01 -1.23; Al(s) -0.07 -2.32 -0.02; Al(s) -0.09 2.32 0.01; Al(s) 2.66 -2.16 0.16; Al(s) 5.43 -2.16 0.15"}}, "doubts": ["Some of these results are doubtful; see the notes after them."], "notes_on_the_results": {"doubts": ["On a rigid slab the saddle has no imaginary mode, so its lowest one is left out of the rates."]}, "run_times": ["a search for a fragment's poses with the learned potential PET-MAD (99 atoms): 764 s on 16 vCPUs (AMD EPYC).", "a search for a step's saddles with the learned potential PET-MAD (99 atoms): 3,723 s on 16 vCPUs (AMD EPYC).", "rev-vdW-DF2 search for a saddle and its ends in our DFT code, with the learned potential PET-MAD choosing the steps, 2 runs (99 atoms): 671 to 2,226 s each on 16 vCPUs (AMD EPYC, Intel Xeon).", "rev-vdW-DF2 relaxation of a slab in our DFT code (84 atoms): 22 s on 16 vCPUs (AMD EPYC).", "rev-vdW-DF2 single point on a slab in our DFT code, with a search for lower electronic states, 3 runs (84 to 99 atoms): 16 to 302 s each on 16 vCPUs (AMD EPYC).", "r²SCAN+rVV10 single point on a slab in our DFT code, with a search for lower electronic states, 2 runs (84 to 99 atoms): 87 to 220 s each on 16 vCPUs (AMD EPYC).", "optB88-vdW single point on a slab in our DFT code, with a search for lower electronic states, 2 runs (84 to 99 atoms): 23 to 36 s each on 16 vCPUs (AMD EPYC).", "RPBE single point on a slab in our DFT code, with a search for lower electronic states, 2 runs (84 to 99 atoms): 21 to 30 s each on 16 vCPUs (AMD EPYC).", "searches for saddles and their ends with a learned potential, and not DFT (99 atoms): 49 s on one shared H100.", "rev-vdW-DF2 force constants of an adsorbate by finite differences in our DFT code, 3 runs (99 atoms): 407 to 546 s each on 16 vCPUs (AMD EPYC, Intel Xeon)."]}